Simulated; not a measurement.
{"formula": "Pd4Cu4Ag", "space_group": "P-1", "property": "optical response and colour of a metal", "method": {"name": "r²SCAN", "program": "dft", "known_error": "In our tests on 21 metals, its reflectance near 633 nm missed the measured one by 4 percentage points in the median, but by 19 to 28 in copper, TiN and AuAl₂, and in an earlier test by 38 in VN."}, "notes": ["The spectrum is that of independent particles, without local fields or spin–orbit coupling. The free electrons' damping isn't calculated, but taken as 0.1 eV. The transitions between bands are smeared by 0.1 eV, and their lifetimes, which would smooth peaks and dips, are left out.", "A reflectance is a flat surface's at normal incidence, and the colour is that of its mirror reflection in daylight. They and ε are means over polarisations. The film is free-standing and has that mean ε, and the sunlight is AM1.5G. The sphere is far smaller than the wavelength, and a value for a range is a mean over photon energy.", "r²SCAN puts the filled d bands of Cu too high, so any transitions from them begin too low, in a true metal by some tenths of an eV.", "The lowest plasmon is taken as the first energy at which ε₁ rises through zero with an ε₂ under 2, or under 5 if that zero is sharp."], "values": {"unscreened_plasma_energy_of_free_electrons_eV": 5.53, "least_unscreened_plasma_energy_over_polarisations_eV": 5.08, "polarisation_of_plasmon_and_onset": "in the direction in which the crystal conducts best", "lowest_plasmon_eV": null, "interband_onset_eV": null, "reflectance_percent": {"450 nm": 54, "550 nm": 60, "633 nm": 63, "650 nm": 63}, "permittivity_at_633_nm": {"ε1": -8.5, "ε2": 18}, "interband_ε2": {"0.5 eV": 38, "0.75 eV": 35, "1 eV": 37, "1.25 eV": 31, "1.5 eV": 24, "2 eV": 17, "3 eV": 10, "5 eV": 5.7}, "plasmonic_quality_−ε1/ε2_at_633_nm": 0.49, "colour_CIELAB": {"L*": 82, "a*": 1, "b*": 5, "C*": 5}, "sunlight_absorbed_by_an_opaque_piece_percent": 35, "daylight_through_a_10_nm_film_percent": 27, "width_of_hyperbolic_range_eV": 0.0, "absorption_of_a_small_sphere_in_water_um2_per_um3": {"400 to 700 nm": 20, "700 to 1350 nm": 4.6}, "mean_interband_ε2_from_800_to_2500_nm": 33}, "structure": {"cell": {"a": 4.608, "b": 4.639, "c": 6.122, "alpha": 74.31, "beta": 81.57, "gamma": 81.22}, "sites": [["Pd", "2i", 0.1081, 0.5695, 0.7686], ["Pd", "2i", 0.3432, 0.6862, 0.3271], ["Cu", "2i", 0.227, 0.1162, 0.5459], ["Cu", "2i", 0.4442, 0.2355, 0.1143], ["Ag", "1a", 0, 0, 0]], "relaxed_in": "r²SCAN", "starting_structure": "a calculated one from the Alexandria database"}, "ground_state": {"method": "r²SCAN", "program": "dft", "energy_above_hull_meV_per_atom": 47, "magnetic_order": "none"}, "notes_on_the_results": {"notes": ["The free electrons' plasma energy is 5.53 eV (6.0 at 33° from b, 5.5 at 16° from c and 5.1 at 18° from a). The plasmon is given for light polarised in the direction in which the crystal conducts best. That polarisation's ε₁ first rises through zero at 7.29 eV, but with an ε₂ of 2.4 that is too damped to count as a plasmon. With such a loss a zero counts only if its width is under a fifth of its energy, and this one's width is 5.81 eV. That polarisation has no plasmon up to 24 eV.", "For light polarised in the direction in which the crystal conducts best, the ε₂ of the transitions between bands is already over 1 at 0.3 eV, the lowest energy that is looked at, so no onset is given.", "The absorption of a small sphere of it in water has no strong, clear peak between 0.5 and 5 eV, but rises to 88 μm² per μm³ by 5 eV. The sphere's plasmon needs ε₁ near −3.5 and a small ε₂.", "From 7.16 eV to 7.39 eV, ε₁ is negative for one polarisation and positive for another. But to count as hyperbolic it has to be larger in size than ε₂ in both, and no such range is 0.05 eV wide. Within that stretch it comes nearest at 7.28 eV, where ε is −0.08 + 2.4i at 34° from b and 0.08 + 2.7i at 54° from a."]}, "run_times": {"this_property": ["r²SCAN single point with independent-particle optics (9 atoms, 504 k-points, 145 bands, k·p interpolation between the k-points): 2.2 min on 16 vCPUs (AMD EPYC)."]}}